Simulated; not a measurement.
{"formula": "HfPd8Sb2", "space_group": "Immm", "property": "plasma frequency and Fermi velocity", "method": {"name": "r²SCAN", "program": "The DFT code and BoltzTraP2 26.3.1", "known_error": "In our tests on 28 metals, its plasma frequencies missed the measured ones by 13% in the median and were mostly too high, most of all in the magnets Fe and FeSn, at 1.7 and 2.6 times the measured."}, "notes": ["BoltzTraP2 interpolated the bands from 1319 irreducible k-points. The sums over the Fermi surface are at 300 K, without spin–orbit coupling. The plasma frequency is Drude's, unscreened. All electrons are taken to have one mean free path λ, which isn't calculated. Correlations that make electrons heavier are left out."], "values": {"plasma_frequency_eV": 2.71, "rms_fermi_velocity_1e5_m_per_s": 3.81, "resistivity_times_mean_free_path_1e-16_ohm_m2": 30.2, "lowest_plasma_frequency_eV": 2.13, "highest_plasma_frequency_eV": 3.21, "resistivity_times_mean_free_path_along_best_axis_1e-16_ohm_m2": 22.4, "resistivity_times_mean_free_path_along_worst_axis_1e-16_ohm_m2": 42.0}, "structure": {"cell": {"a": 3.998, "b": 7.509, "c": 12.406}, "sites": [["Hf", "2a", 0, 0, 0], ["Pd", "4h", 0, 0.2232, 0.5], ["Pd", "4j", 0.5, 0, 0.1497], ["Pd", "8l", 0, 0.2618, 0.1655], ["Sb", "4i", 0, 0, 0.3298]], "relaxed_in": "r²SCAN", "starting_structure": "a calculated one from the Alexandria database"}, "ground_state": {"method": "r²SCAN", "program": "dft", "energy_above_hull_meV_per_atom": 33, "magnetic_order": "none"}, "notes_on_the_results": {"notes": ["The plasma frequency is 3.21 eV along b, 2.68 along c and 2.13 along a, with a root mean square of 2.71. On their own k-mesh, these sums have 0.33 states per eV and atom at the Fermi level.", "The resistivity times λ is 22.4 × 10⁻¹⁶ Ω m² along b, 32.3 along c and 42.0 along a, with a harmonic mean of 30.2."]}, "run_times": {"this_property": ["r²SCAN single point with band energies, 8 runs (11 atoms, 240 k-points): from 15 s (bands at 192 k-points) to 28 s (bands at 660 k-points) on 16 vCPUs (AMD EPYC), summing to 2.9 min.", "BoltzTraP2, band interpolation and Boltzmann transport, 4 runs (11 atoms, 5 bands): from 5 s (77 irreducible k-points) to 15 s (1,319 irreducible k-points) on 4 vCPUs (AMD EPYC), summing to 32 s.", "Together these used 49 vCPU-minutes."]}}